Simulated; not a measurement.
{"formula": "Ga2Te2S", "space_group": "Imm2", "property": "band gap", "method": {"name": "HSE06, without phonons or spin–orbit coupling, but for the values that name the coupling", "program": "dft", "known_error": "In our tests on 150 semiconductors to which it gave 1 to 4 eV, HSE06 missed the measured gap by 0.3 eV on average, and was up to about 1 eV too narrow in ionic ones."}, "notes": ["HSE06's band edges were sought on its k-mesh, at points where the ground state's bands lie at or near their edges, and where its own levels pointed to a narrower gap. So a place that symmetry doesn't fix is usually taken from those bands, and is only rough.", "The change that spin–orbit coupling makes to the gap is from HSE06 made self-consistent with it.", "In our tests on 16 gaps under 4 eV, HSE06 with the coupling was 0.2 eV narrower than measured on average, and it can be 1 eV narrower in an ionic crystal.", "Coordinates of k are in the reciprocal axes of the conventional cell."], "structure": {"cell": {"a": 4.109, "b": 11.98, "c": 5.752}, "sites": [["Ga", "4d", 0, 0.1501, 0], ["Te", "4d", 0, 0.3463, 0.2066], ["S", "2a", 0, 0, 0.2287]], "relaxed_in": "r²SCAN+rVV10", "starting_structure": "a calculated one, made by putting other elements into a structure from the Materials Project or the Crystallography Open Database and relaxing it with the learned potential PET-OMat"}, "values": {"band_gap_eV": 2.24, "gap_type": "indirect", "valence_top_at": "Γ", "conduction_bottom_at": "near k = (0, 1, 0.28)", "least_direct_gap_eV": 2.43, "least_direct_gap_at": "Γ", "band_gap_with_spin_orbit_eV": 2.02, "least_direct_gap_with_spin_orbit_eV": 2.22}, "ground_state": {"method": "r²SCAN+rVV10", "program": "dft", "energy_above_hull_meV_per_atom": 35, "band_gap_eV": 1.72, "band_gap_with_spin_orbit_eV": 1.56, "magnetic_order": "none"}, "run_times": {"this_property": ["HSE06 single point with band energies, 2 runs (5 atoms): 13 s (32 k-points, bands at 2 k-points) and 19 s (72 k-points, bands at 4 k-points) on 16 vCPUs (AMD EPYC).", "HSE06+SOC single point with band energies (5 atoms, 32 k-points, bands at 2 k-points): 66 s on 16 vCPUs (AMD EPYC).", "Together these used 26 vCPU-minutes."]}}